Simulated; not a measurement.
{"formula": "Cs3Hg2Cl7", "space_group": "I4/mmm", "property": "effective masses", "method": {"name": "r²SCAN+rVV10 without spin–orbit coupling or phonons, as the bare bands' conductivity masses, averaged over each edge's carriers at 300 K", "program": "The DFT code and BoltzTraP2 26.3.1"}, "notes": ["A carrier's mass is the harmonic mean over directions.", "The distance to the next band is the least at one k-point, among the states within 0.1 eV of the edge.", "Spin–orbit coupling on its heavy atoms can change the masses markedly.", "Values are capped at 50 mₑ. A heavier mass is only rough, and the interpolation's noise can make it far too light.", "Coordinates of k are in the reciprocal axes of the conventional cell."], "caution": "Some of these results are doubtful; see the notes after them.", "structure": {"cell": {"a": 5.31, "c": 27.14}, "sites": [["Cs", "2a", 0, 0, 0], ["Cs", "4e", 0, 0, 0.1795], ["Hg", "4e", 0, 0, 0.4016], ["Cl", "2b", 0, 0, 0.5], ["Cl", "4e", 0, 0, 0.3059], ["Cl", "8g", 0, 0.5, 0.0935]], "relaxed_in": "r²SCAN+rVV10", "starting_structure": "a calculated one, made by putting other elements into a structure from the Materials Project or the Crystallography Open Database and relaxing it with the learned potential PET-OMat"}, "values": {"electron_mass_mₑ": 0.45, "electron_masses_by_direction_mₑ": {"in the ab plane": 0.33, "along c": 1.6}, "electron_density_of_states_mass_mₑ": 0.5, "effective_density_of_conduction_states_at_300_K_per_cm3": 9e+18, "conduction_bottom_at": "Γ", "distance_to_the_next_conduction_band_eV": 1.45, "hole_mass_mₑ": 0.73, "hole_masses_by_direction_mₑ": {"in the ab plane": 0.49, "along c": "over 50"}, "hole_density_of_states_mass_mₑ": 2.0, "effective_density_of_valence_states_at_300_K_per_cm3": 7.3e+19, "valence_top_at": "zone-boundary point k = (0.5, 0.5, 0)", "distance_to_the_next_valence_band_eV": 0.0}, "ground_state": {"method": "r²SCAN+rVV10", "program": "dft", "energy_above_hull_meV_per_atom": 0, "magnetic_order": "none"}, "notes_on_the_results": {"notes": ["Holes, whose edge lies at the zone-boundary point k = (0.5, 0.5, 0): 0.49 mₑ in the ab plane and 430 along c, with a harmonic mean of 0.73. Their density-of-states mass, with all bands and valleys, is 2.03 mₑ. At the edge's own wavevector, the next band lies 0.01 eV lower. Among the states within 0.1 eV of the edge, that vertical distance falls to zero.", "The gap of these bands, 0.88 eV, is well under HSE06's with spin–orbit coupling, 1.49, so their edges may be other states than the real ones, or have other shapes.", "The remaining notes are on the crystal's structure and ground state.", "At its size, the gap in r²SCAN+rVV10 is typically 20 to 40% too narrow, by our tests, and can be under half the real one."], "on_the_method": {"known_error": "These bands' gap is far from HSE06's, which our tests don't cover, and a light band's mass can then be off by a factor of two or more."}}, "run_times": {"this_property": ["r²SCAN+rVV10 single point with band energies, 2 runs (12 atoms, 64 k-points): 16 s (bands at 1 k-point) and 23 s (bands at 21 k-points) on 4 vCPUs (Intel Xeon).", "r²SCAN+rVV10 single point with band energies, 5 runs (12 atoms, 64 k-points): from 12 s (bands at 119 k-points) to 70 s (bands at 320 k-points) on 16 vCPUs (Intel Xeon), summing to 3.0 min.", "BoltzTraP2, band interpolation and Boltzmann transport (12 atoms, 4 bands, 567 irreducible k-points): 10 s on 4 vCPUs (AMD EPYC).", "Together these used 52 vCPU-minutes."]}}